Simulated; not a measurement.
{"formula": "Mg3HfFe8", "space_group": "R3m", "property": "magnetic ground state among collinear orders", "method": {"name": "r²SCAN", "program": "dft", "known_error": "On metals of V to Ni other than oxides and halides in our tests, it told rightly whether a magnet has a net moment or is an antiferromagnet in 82 of 96, made strong magnets' net moments 14% too large on average, and gave moments to 13 of 22 that have no magnetic order. Its competing phases and elements may have used any of our builds. Put on one zero, their energies agreed within 0.13 meV per atom in nine of ten, but about one magnetic run in fifty ended in another state."}, "notes": ["The moments are spins alone, and a site's is that within a sphere whose radius is about 0.4 of its atom's shortest bond.", "A label such as Mg1 counts that element's sites, in the structure's order.", "The values with spin–orbit coupling rest on a further run, with no atom moved and the spins started along c. All the others leave it out.", "Moments that are too large can reverse the polarisation's sign, as they do in iron.", "r²SCAN puts the magnetic metals Cr, Fe and Co too low in energy beside many of their compounds, so one that has been made can seem unstable, most of all where that element is among its competing phases.", "In our tests r²SCAN made most magnetic metals' net moments too large, a few by over half. A weak moment can be several times too large, and even a large one may not be real."], "caution": "Some of these results are doubtful; see the notes after them.", "values": {"magnetic_order": "ferrimagnetic", "kind_of_order_is_decided_in_this_method": true, "net_moment_μB_per_formula_unit": 18.18, "magnetisation_T": 1.23, "site_moments_μB": {"Mg1": -0.16, "Mg2": -0.18, "Mg3": -0.17, "Hf": -0.64, "Fe1": 2.63, "Fe2": 2.66, "Fe3": 2.58, "Fe4": 2.64}, "spin_polarisation_at_fermi_level_percent": -52, "with_spin_orbit": {"sizes_of_spin_moments_μB": {"Mg": 0.16, "Hf": 0.62, "Fe": 2.65}, "net_spin_moment_μB_per_formula_unit": 18.63}, "without_it_on_the_same_k_points": {"sizes_of_spin_moments_μB": {"Mg": 0.16, "Hf": 0.63, "Fe": 2.65}, "net_spin_moment_μB_per_formula_unit": 18.62}, "list_of_orders": [{"order": "parallel spins on Fe1, Fe2, Fe3 and Fe4 with Hf opposed", "energy_meV_per_magnetic_atom": 0}, {"order": "spins opposed in none of the Fe1–Fe3 pairs at 2.46 Å, none of the Fe3–Fe3 pairs at 2.47 Å, all of the Fe2–Fe3 pairs at 2.48 Å, none of the Fe2–Fe4 pairs at 2.49 Å and none of the Fe1–Fe4 pairs at 2.49 Å", "energy_meV_per_magnetic_atom": 16.1}, {"order": "spins opposed in none of the Fe1–Fe3 pairs at 2.46 Å, none of the Fe3–Fe3 pairs at 2.47 Å, none of the Fe2–Fe3 pairs at 2.48 Å, all of the Fe2–Fe4 pairs at 2.49 Å and none of the Fe1–Fe4 pairs at 2.49 Å", "energy_meV_per_magnetic_atom": 28}, {"order": "spins opposed in all of the Fe1–Fe3 pairs at 2.46 Å, none of the Fe3–Fe3 pairs at 2.47 Å, none of the Fe2–Fe3 pairs at 2.48 Å, none of the Fe2–Fe4 pairs at 2.49 Å and none of the Fe1–Fe4 pairs at 2.49 Å", "energy_meV_per_magnetic_atom": 59}]}, "structure": {"cell": {"a": 4.956, "c": 24.304}, "sites": [["Mg", "3a", 0, 0, 0], ["Mg", "3a", 0, 0, 0.1246], ["Mg", "3a", 0, 0, 0.4978], ["Hf", "3a", 0, 0, 0.6232], ["Fe", "3a", 0, 0, 0.3107], ["Fe", "3a", 0, 0, 0.8118], ["Fe", "9b", 0.1661, 0.8339, 0.8952], ["Fe", "9b", 0.1676, 0.8324, 0.3944]], "relaxed_in": "r²SCAN", "starting_structure": "a calculated one from the Alexandria database"}, "ground_state": {"method": "r²SCAN", "program": "dft", "energy_above_hull_meV_per_atom": 123}, "notes_on_the_results": {"notes": ["By their coarse meshes of k-points, the list's energies can be several meV off.", "The polarisation is averaged over about 0.1 eV, and is negative since it favours the minority spin.", "This is the lowest state found from 20 collinear starts. The list's distances and energies, per Fe, are from rougher runs with fewer k-points, on the structure relaxed from parallel spins. With the two compared states relaxed and with the full k-points, the best other state whose large spins aren't parallel lies 9.3 meV per Fe higher. The best other state turns over less often than the simplest orders do, as with two layers up and two down, or unevenly, as with one spin in four. Against parallel spins, the lowest of the simplest lies at +49 meV per Fe with the full k-points. The list leaves out further states, from +36 up."]}}